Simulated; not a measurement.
{"formula": "Na3Li2UO6", "space_group": "C2/m", "property": "relaxed structure and formation energy", "method": {"name": "r²SCAN", "program": "dft", "known_error": "On compounds of Pa to Cm in our tests, with or without rVV10, it missed over 50 measured formation enthalpies by 0.07 to 0.08 eV per atom and 147 volumes by 2.2% on average. Its competing phases and elements may have used any of our builds. Put on one zero, their energies agreed within 0.13 meV per atom in nine of ten, but about one magnetic run in fifty ended in another state."}, "notes": ["A learned potential took the relaxation's first steps, and DFT finished it. No distortion of lower symmetry was looked for, except any that an order of spins or orbitals brings, so the crystal may be unstable against one.", "The values with spin–orbit coupling rest on a further run, with no atom moved and the spins started along c. All the others leave it out. With Pa to Cm we haven't tested the coupling's effect on the formation energy against measurement, and it can differ much between functionals and between programs.", "The hull is built from a list of measured and predicted phases of these elements, in the same method. Most of those were relaxed by a learned potential and then loosely by DFT, which in a few left the potential's cell as it was.", "In our tests the cohesive energies of Th to Cm missed by up to 1 eV per atom.", "The states at the Fermi level are averaged over about 0.1 eV.", "A label such as Na1 counts that element's sites, in the structure's order.", "The formation energy is relative to bcc Na, bcc Li, α-U and O₂ molecules.", "Our list of phases has no other structure of this formula, so none was compared.", "Uranium has no stable isotope, so this crystal is radioactive.", "Without a U, r²SCAN can turn an insulating oxide or halide with moments into a metal.", "r²SCAN can give a metal moments that are too large, or that the real one lacks, and can choose the wrong order."], "caution": "Some of these results are doubtful; see the notes after them.", "structure": {"cell": {"a": 5.433, "b": 9.454, "c": 5.645, "beta": 108.17}, "sites": [["Na", "2a", 0, 0, 0], ["Na", "4g", 0, 0.3196, 0], ["Li", "4h", 0, 0.1673, 0.5], ["U", "2d", 0, 0.5, 0.5], ["O", "4i", 0.2593, 0, 0.7152], ["O", "8j", 0.2295, 0.3432, 0.7129]], "relaxed_in": "r²SCAN", "before_relaxation": {"source": "a calculated one from the Alexandria database", "space_group": "C2/m", "cell": {"a": 5.506, "b": 9.574, "c": 5.736, "beta": 108.26}, "sites": [["Na", "2a", 0, 0, 0], ["Na", "4g", 0, 0.3203, 0], ["Li", "4h", 0, 0.1672, 0.5], ["U", "2d", 0, 0.5, 0.5], ["O", "4i", 0.2615, 0, 0.7135], ["O", "8j", 0.2279, 0.3443, 0.7127]]}}, "values": {"formation_energy_eV_per_atom": -2.33, "energy_above_hull_meV_per_atom": 73, "cohesive_energy_eV_per_atom": 4.74, "band_gap_eV": 0.0, "states_at_fermi_level_per_eV_per_atom": 0.46, "unenhanced_sommerfeld_coefficient_mJ_per_K2_per_mol_of_atoms": 1.08, "density_g_per_cm3": 5.03, "volume_Å3_per_atom": 11.48, "magnetic_order": "ferromagnetic", "kind_of_order_is_decided_in_this_method": false, "net_moment_μB_per_formula_unit": 1.0, "formation_energy_with_spin_orbit_eV_per_atom": -2.375, "band_gap_with_spin_orbit_eV": 0.0, "states_at_fermi_level_with_spin_orbit_per_eV_per_atom": 0.4, "dimensions_of_bonding": 3, "is_polar": false, "nearest_neighbours_Å": {"U–O": 2.04, "Li–O": 2.17, "Na–O": 2.34}, "neighbours": {"Na1": "6 O (4 at 2.34 and 2 at 2.45 Å) [NaO₆ octahedron, angles 78 to 102°]", "Na2": "6 O (2 at 2.34, 2 at 2.38 and 2 at 2.43 Å) [NaO₆ octahedron, angles 77 to 101°]", "Li": "6 O (2 at 2.17, 2 at 2.20 and 2 at 2.21 Å) [LiO₆ octahedron, angles 81 to 96°]", "U": "6 O (2 at 2.04 and 4 at 2.06 Å) [UO₆ octahedron]", "O1": "1 U at 2.04 Å, 2 Li at 2.21 Å and 3 Na (2 at 2.43 and 1 at 2.45 Å)", "O2": "1 U at 2.06 Å, 2 Li at 2.17 and 2.20 Å and 3 Na (2 at 2.34 and 1 at 2.38 Å)"}, "shortest_distances_of_other_pairs_Å": {"Na–Na": 3.02, "Li–Li": 3.13, "Li–U": 3.14, "Na–Li": 3.17, "Na–U": 3.25}, "lowest_mixture_of_other_formulas": [{"formula": "Na4UO5", "space_group": "I4/m", "share_of_atoms": 0.625, "formation_energy_eV_per_atom": -2.529, "structure_is_from": "the Materials Project"}, {"formula": "Li6UO6", "space_group": "R-3m", "share_of_atoms": 0.271, "formation_energy_eV_per_atom": -2.568, "structure_is_from": "the Materials Project"}, {"formula": "Li2O2", "space_group": "P6_3/mmc", "share_of_atoms": 0.083, "formation_energy_eV_per_atom": -1.528, "structure_is_from": "the Materials Project"}, {"formula": "O2", "space_group": "C2/m", "share_of_atoms": 0.021, "formation_energy_eV_per_atom": -0.028, "structure_is_from": "the Materials Project"}], "energy_above_that_mixture_meV_per_atom": 73}, "notes_on_the_results": {"notes": ["Through its 6 O, each Na shares edges with 6 Na, 4 Li and 2 U, and corners with 4 Li and 2 U. Through its 6 O, Li shares edges with 6 Na, 3 Li and 3 U, and corners with 6 Na. Through its 6 O, U shares edges with 6 Na and 6 Li, and corners with 6 Na.", "The magnetic order is undecided, since a rougher run with opposed spins, which are slight within the atomic spheres, ended near or below parallel spins and wasn't followed up.", "Its Fermi level lies about 0.3 eV below a gap of about 2.1 eV, with 1 hole between them for every 12 atoms."]}, "run_times": {"relaxation_and_ground_state": ["The learned potential PET-OMat, first guess at the structure, which DFT may not use (12 atoms): 10 s on 4 vCPUs (AMD EPYC).", "r²SCAN single point, 2 runs (12 atoms): 11 s (192 k-points, light settings) and 13 s (80 k-points, spin-polarised) on 4 vCPUs (Intel Xeon).", "r²SCAN single point, 15 runs: from 9 s (12 atoms, 192 k-points, spin-polarised, light settings) to 39 s (24 atoms, 96 k-points, spin-polarised, light settings) on 16 vCPUs, summing to 5.2 min.", "r²SCAN relaxation, 2 runs (12 atoms): 50 s (648 k-points, 4 steps) and 87 s (294 k-points, spin-polarised, 6 steps) on 16 vCPUs (Intel Xeon).", "r²SCAN single point with band energies, 2 runs (12 atoms, 648 k-points, spin-polarised): 14 s (bands at 452 k-points) and 33 s (bands at 50 k-points) on 16 vCPUs.", "r²SCAN single point with density of states (12 atoms, 135 k-points, 1,080-point k-mesh for the density of states, spin-polarised): 18 s on 16 vCPUs (Intel Xeon).", "r²SCAN+SOC single point with density of states (12 atoms, 135 k-points, 1,080-point k-mesh for the density of states): 68 s on 16 vCPUs (Intel Xeon).", "Together these used 2.6 vCPU-hours."]}}